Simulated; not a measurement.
{"material": "amorphous SiO₂/largely crystalline HfO₂ with an oxide layer of 50% Gd and 50% Y", "family": "dipole layers between amorphous silica and largely crystalline hafnia", "design": {"dopant": "Y", "codopant": "Gd", "share": 50}, "added_cations_1e14_per_cm2": {"Gd": 3.63, "Y": 3.63}, "method": "Learned potentials made this structure. NEP89 quenched the two films, and PET-MAD relaxed them, and then, with every mass set to 25 u, melted the middle of the stack at 5000 K, held it at 3200 K for 4.5 ps, cooled it to 1400 K in 9 ps and then to 100 K, and relaxed it. r²SCAN in VASP at 420 eV (PAW, Γ point, dipole correction) then relaxed it for up to 12 steps, towards 0.12 eV/Å. Atoms tagged 0 stayed where the potentials put them, and those tagged 2 moved as one body. A threshold shift is the vacuum step of a blank, which is the same stack with a layer of HfO₂, less this stack's. The learned potential is poor for open 4f shells, so it melted Y in place of Gd, and only the DFT relaxation tells the two apart. There Gd is trivalent, with its 4f electrons held in the core, so their levels are left out of the gap. Our DFT code has no PAW file of Eu, Gd or Yb with 4f in the core, so VASP calculated these cells. The undoped ones are our DFT code's.", "check_against_measurements": "This method missed its check: for six elements, differences between mean shifts were 0.32 V off, where 0.25 was allowed and predicting no change gives 0.44. That supports a large change's direction, and not its size. The other quantities are unchecked. Measured with Gd alone, in other stacks: about −0.35 V from a cap of unknown dose, though +0.11 V without the gate's silicon overlayer (Caraveo-Frescas et al., Applied Physics Letters, 2012). Measured with Y alone, in other stacks: −0.14 V for 0.1 nm of its oxide, and −0.22 V for 0.7 nm (Zheng et al., IEEE Transactions on Electron Devices, 2022).", "limits": "There is no silicon channel, gate metal or fixed charge, and the layer was put at the interface by hand. The potentials have no explicit long-range electrostatics. PET-MAD's energies favour large dipoles more than r²SCAN's do, so it probably exaggerates differences between layers. The slab's free faces can set its gap. The melt's height is fixed by an assumed volume for each oxide, which the added thickness mostly repeats.", "note": "This is one small glass. Its step scatters from glass to glass by 0.6 to 1.2 V, depending on the layer, so only the mean of many is a prediction. A state's shares are of its weight inside VASP's PAW spheres, and another division would give other shares.", "zero_of_the_shifts": "The blank only adds HfO₂ to HfO₂, which should shift nothing, yet its vacuum step lies 0.26 ± 0.05 V from that of the stack with no layer, for an unknown cause. So the zero of these shifts is unsure by about that much, and those from the blank were mostly more negative than the measured ones.", "threshold_shift_of_all_cells_V": {"mean": -0.5, "standard_error": 0.072, "cells": 128, "mean_from_the_stack_with_no_layer": -0.236}, "r2SCAN": {"vacuum_step_hafnia_less_silica_eV": -0.934, "slab_gap_eV": 4.328, "highest_filled_state_shares": {"O": 0.89, "Si": 0.0, "Hf": 0.03, "Y": 0.02, "Gd": 0.06}, "lowest_empty_state_shares": {"O": 0.14, "Si": 0.0, "Hf": 0.86, "Y": 0.0, "Gd": 0.0}, "threshold_shift_V": -0.168, "largest_force_left_eV_per_angstrom": 0.169, "dopants": {"Gd": {"effective_coordination_number": 6.15, "oxygen_bond_angstrom": 2.334, "share_of_its_oxygens_on_Si": 0.18, "share_of_its_oxygens_on_Hf": 0.77}, "Y": {"effective_coordination_number": 4.99, "oxygen_bond_angstrom": 2.241, "share_of_its_oxygens_on_Si": 0.5, "share_of_its_oxygens_on_Hf": 0.5}}, "Si_O_Si_bridges": 44, "oxygens_on_one_Si": 8, "O_O_bonds": 0}, "structure_from_the_learned_potentials": {"cell_angstrom": [10.5, 10.5, 29.0], "elements": "O Si O Si O O Si Si O Si O Si O O O O Si O O O O Si Si O O O Si O O O O O Si O O O O Si O O O O Si O O Si Si Si O O O Si O O Si O O O O O O Si Si O O O O O Si Si Si Si O O O O O Hf O Hf O Hf O O O O Hf O O O Hf O O O Hf Hf O O O O O Hf O O O Hf O O O O O Hf Hf Hf Hf Hf Hf O O Hf O O O O Hf Hf O Hf O O Hf O Hf O O O O Hf Hf Hf O O O O Y Y O O O Gd O O Y Gd Gd O O Y O O Gd O O O", "tags": "11000111100000111010100001100110101010001001010000001100100111111111110012121112111122121221121111122122122212211212212221221212222211112212121111111111111111111111", "positions_angstrom": [[10.434, 1.179, 12.133], [6.746, 2.296, 11.148], [5.775, 4.204, 5.47], [0.482, 7.724, 6.114], [7.397, 4.171, 7.48], [2.963, 4.047, 9.903], [5.455, 10.268, 10.763], [1.99, 8.239, 12.49], [6.458, 3.725, 11.859], [7.151, 4.893, 6.033], [1.87, 5.605, 8.349], [2.647, 4.184, 8.359], [4.549, 8.046, 6.371], [10.038, 4.964, 7.345], [7.017, 2.574, 9.573], [7.749, 5.218, 9.959], [6.563, 6.292, 9.644], [0.224, 9.252, 5.569], [7.429, 7.698, 9.753], [6.677, 8.81, 7.484], [5.482, 1.31, 11.272], [1.114, 0.074, 6.022], [10.056, 5.0, 5.714], [2.691, 8.866, 8.274], [0.391, 0.531, 7.39], [1.543, 4.391, 12.363], [2.444, 3.559, 11.35], [0.072, 7.45, 7.689], [1.223, 1.496, 5.24], [10.259, 5.707, 9.876], [9.48, 2.459, 14.168], [8.544, 4.627, 5.209], [2.684, 9.282, 9.848], [0.797, 4.043, 5.233], [1.9, 2.106, 10.895], [3.434, 2.932, 5.525], [6.754, 10.166, 9.734], [5.918, 7.465, 7.002], [4.088, 4.281, 7.624], [10.306, 6.548, 5.231], [5.545, 9.206, 11.94], [8.363, 1.619, 7.575], [0.286, 5.98, 8.37], [9.4, 3.662, 11.544], [2.669, 10.062, 6.075], [9.637, 7.247, 13.168], [9.507, 0.617, 8.197], [7.537, 9.067, 8.83], [5.611, 6.534, 8.295], [2.092, 7.518, 6.062], [8.942, 9.605, 8.302], [4.738, 3.371, 6.427], [7.906, 1.668, 12.085], [9.983, 1.288, 9.611], [7.131, 2.637, 7.965], [1.788, 3.089, 7.487], [8.953, 6.145, 12.149], [5.706, 2.26, 7.198], [6.842, 6.506, 6.065], [2.7, 7.172, 13.512], [4.069, 10.097, 9.96], [9.336, 2.318, 12.549], [5.216, 4.711, 12.035], [5.107, 5.547, 13.393], [3.912, 3.727, 12.13], [2.562, 8.073, 10.936], [5.516, 5.976, 10.913], [1.382, 10.188, 10.199], [0.689, 1.052, 10.701], [9.116, 5.128, 10.888], [1.808, 2.898, 5.849], [3.081, 8.616, 6.709], [0.093, 3.062, 17.66], [2.013, 9.131, 23.787], [7.442, 5.585, 18.031], [5.514, 9.129, 23.783], [3.674, 8.528, 18.491], [0.112, 6.949, 19.718], [9.472, 8.102, 16.92], [3.764, 2.732, 23.349], [0.024, 5.776, 18.023], [3.673, 1.828, 19.664], [3.941, 0.516, 18.085], [3.907, 5.694, 18.055], [3.766, 4.201, 21.958], [7.266, 4.2, 21.967], [3.817, 1.866, 16.222], [2.022, 6.688, 23.731], [0.968, 8.343, 18.706], [0.263, 4.204, 21.97], [7.263, 2.727, 23.353], [0.174, 0.368, 17.944], [5.505, 0.34, 20.197], [9.013, 6.687, 23.738], [3.928, 6.834, 19.644], [0.28, 1.683, 19.587], [5.641, 8.126, 14.782], [7.078, 0.419, 18.176], [2.006, 5.919, 20.029], [2.017, 3.88, 23.779], [7.268, 1.475, 21.767], [5.449, 9.568, 18.659], [3.772, 6.73, 21.772], [0.256, 1.478, 21.772], [8.983, 5.566, 20.127], [5.516, 5.319, 22.255], [0.261, 9.45, 21.973], [7.266, 6.728, 21.776], [9.085, 2.9, 19.903], [3.762, 9.449, 21.966], [9.012, 3.879, 23.787], [9.025, 4.291, 18.434], [0.63, 7.066, 16.308], [3.765, 7.981, 23.359], [2.105, 9.796, 17.902], [0.263, 7.983, 23.366], [9.014, 5.32, 22.262], [2.016, 0.33, 19.954], [5.515, 1.436, 23.719], [7.264, 7.98, 23.363], [3.762, 1.475, 21.767], [9.012, 0.34, 20.02], [7.266, 9.447, 21.968], [5.515, 6.685, 23.732], [8.942, 9.662, 18.164], [0.262, 2.732, 23.357], [1.89, 2.902, 19.8], [5.515, 0.063, 22.25], [0.266, 6.73, 21.781], [9.012, 9.131, 23.791], [2.012, 0.067, 22.256], [5.511, 3.878, 23.779], [7.252, 6.931, 19.572], [5.115, 0.402, 15.605], [5.533, 2.806, 19.667], [8.92, 8.141, 19.66], [2.012, 1.44, 23.723], [9.012, 0.067, 22.256], [7.285, 1.771, 19.672], [2.017, 5.32, 22.257], [7.6, 2.933, 17.824], [9.01, 1.437, 23.73], [1.821, 5.478, 16.045], [5.577, 5.596, 20.094], [2.768, 5.006, 14.072], [7.647, 8.397, 15.668], [2.415, 2.903, 15.185], [5.462, 3.07, 16.067], [8.276, 8.072, 13.563], [7.03, 1.511, 16.085], [8.453, 10.358, 16.138], [10.208, 6.683, 14.58], [6.219, 7.471, 12.84], [2.004, 4.521, 18.068], [5.576, 4.257, 17.984], [2.426, 9.658, 13.126], [5.609, 8.102, 20.026], [0.524, 1.878, 15.723], [6.979, 8.397, 17.898], [3.574, 2.989, 17.911], [3.638, 9.152, 14.796], [2.05, 8.446, 16.257], [0.35, 8.02, 12.428], [2.204, 0.485, 16.172]]}, "structure_after_r2SCAN": {"cell_angstrom": [10.5, 10.5, 29.0], "elements": "O Si O Si O O Si Si O Si O Si O O O O Si O O O O Si Si O O O Si O O O O O Si O O O O Si O O O O Si O O Si Si Si O O O Si O O Si O O O O O O Si Si O O O O O Si Si Si Si O O O O O Hf O Hf O Hf O O O O Hf O O O Hf O O O Hf Hf O O O O O Hf O O O Hf O O O O O Hf Hf Hf Hf Hf Hf O O Hf O O O O Hf Hf O Hf O O Hf O Hf O O O O Hf Hf Hf O O O O Y Y O O O Gd O O Y Gd Gd O O Y O O Gd O O O", "tags": "11000111100000111010100001100110101010001001010000001100100111111111110012121112111122121221121111122122122212211212212221221212222211112212121111111111111111111111", "positions_angstrom": [[10.431, 1.25, 12.147], [6.737, 2.355, 11.143], [5.775, 4.204, 5.47], [0.482, 7.724, 6.114], [7.397, 4.171, 7.48], [3.019, 4.006, 9.871], [5.387, 10.352, 10.741], [1.99, 8.43, 12.318], [6.498, 3.785, 11.875], [7.151, 4.893, 6.033], [1.87, 5.605, 8.349], [2.647, 4.184, 8.359], [4.549, 8.046, 6.371], [10.038, 4.964, 7.345], [7.017, 2.593, 9.571], [7.76, 5.214, 9.9], [6.581, 6.288, 9.605], [0.224, 9.252, 5.569], [7.442, 7.693, 9.742], [6.677, 8.81, 7.484], [5.468, 1.386, 11.266], [1.114, 0.074, 6.022], [10.056, 5.0, 5.714], [2.691, 8.866, 8.274], [0.391, 0.531, 7.39], [1.553, 4.528, 12.207], [2.476, 3.592, 11.318], [0.072, 7.45, 7.689], [1.223, 1.496, 5.24], [10.264, 5.752, 9.867], [9.383, 2.678, 14.078], [8.544, 4.627, 5.209], [2.705, 9.374, 9.791], [0.797, 4.043, 5.233], [1.901, 2.135, 10.93], [3.434, 2.932, 5.525], [6.726, 10.125, 9.785], [5.918, 7.465, 7.002], [4.088, 4.281, 7.624], [10.306, 6.548, 5.231], [5.277, 9.35, 11.984], [8.363, 1.619, 7.575], [0.286, 5.98, 8.37], [9.404, 3.693, 11.448], [2.669, 10.062, 6.075], [9.588, 7.513, 12.828], [9.507, 0.617, 8.197], [7.537, 9.067, 8.83], [5.611, 6.534, 8.295], [2.092, 7.518, 6.062], [8.942, 9.605, 8.302], [4.738, 3.371, 6.427], [7.893, 1.713, 12.078], [9.972, 1.292, 9.621], [7.131, 2.637, 7.965], [1.788, 3.089, 7.487], [8.934, 6.199, 12.08], [5.706, 2.26, 7.198], [6.842, 6.506, 6.065], [2.609, 7.426, 13.428], [4.055, 10.256, 9.847], [9.321, 2.399, 12.478], [5.262, 4.789, 11.998], [5.151, 5.712, 13.299], [3.952, 3.817, 12.086], [2.67, 8.139, 10.836], [5.528, 5.991, 10.84], [1.379, 10.237, 10.154], [0.693, 1.082, 10.71], [9.111, 5.164, 10.837], [1.808, 2.898, 5.849], [3.081, 8.616, 6.709], [0.398, 3.562, 17.234], [2.326, 9.73, 23.209], [7.79, 6.193, 17.435], [5.826, 9.728, 23.205], [4.055, 9.077, 17.905], [0.393, 7.54, 19.184], [9.95, 8.658, 16.616], [4.077, 3.331, 22.771], [0.329, 6.336, 17.523], [4.017, 2.381, 19.119], [4.275, 1.058, 17.551], [4.197, 6.267, 17.48], [4.079, 4.8, 21.38], [7.578, 4.799, 21.39], [4.132, 2.292, 15.749], [2.335, 7.288, 23.154], [1.403, 8.983, 18.49], [0.576, 4.803, 21.393], [7.575, 3.326, 22.776], [0.496, 0.916, 17.394], [5.811, 0.924, 19.626], [9.325, 7.286, 23.161], [4.242, 7.4, 19.073], [0.585, 2.264, 19.048], [5.933, 8.358, 14.616], [7.399, 0.994, 17.623], [2.33, 6.465, 19.5], [2.33, 4.479, 23.201], [7.58, 2.074, 21.19], [5.797, 10.136, 18.104], [4.084, 7.329, 21.195], [0.568, 2.077, 21.195], [9.258, 6.129, 19.572], [5.829, 5.918, 21.678], [0.574, 10.049, 21.396], [7.579, 7.327, 21.199], [9.373, 3.485, 19.374], [4.074, 10.049, 21.389], [9.324, 4.478, 23.209], [9.325, 4.856, 17.897], [0.901, 7.519, 15.79], [4.077, 8.58, 22.782], [2.449, 10.292, 17.456], [0.576, 8.582, 22.789], [9.326, 5.919, 21.685], [2.356, 0.914, 19.398], [5.827, 2.035, 23.141], [7.576, 8.579, 22.785], [4.075, 2.074, 21.19], [9.331, 0.936, 19.46], [7.578, 10.046, 21.391], [5.827, 7.285, 23.155], [9.23, 10.224, 17.683], [0.574, 3.331, 22.779], [2.222, 3.43, 19.308], [5.827, 0.662, 21.672], [0.578, 7.33, 21.204], [9.324, 9.73, 23.213], [2.324, 0.666, 21.678], [5.823, 4.477, 23.202], [7.56, 7.498, 19.031], [5.384, 0.83, 15.059], [5.866, 3.389, 19.084], [9.218, 8.715, 19.185], [2.324, 2.039, 23.146], [9.324, 0.666, 21.679], [7.601, 2.363, 19.098], [2.329, 5.919, 21.679], [7.937, 3.501, 17.242], [9.322, 2.036, 23.152], [1.909, 5.84, 15.607], [5.885, 6.181, 19.513], [2.87, 5.265, 13.815], [8.09, 8.647, 15.29], [2.599, 3.273, 14.844], [5.735, 3.499, 15.481], [8.288, 8.468, 12.995], [7.405, 1.98, 15.426], [8.746, 10.695, 15.644], [9.963, 7.187, 14.382], [6.261, 7.637, 12.698], [2.309, 5.024, 17.646], [5.896, 4.813, 17.338], [2.376, 9.896, 12.842], [5.923, 8.678, 19.465], [0.771, 2.173, 15.422], [7.358, 8.96, 17.419], [3.907, 3.51, 17.377], [3.931, 9.607, 14.387], [2.322, 8.859, 15.893], [0.374, 8.132, 12.097], [2.555, 0.858, 15.662]]}, "run_times": ["melt and quench of 2 cells with the learned potential PET-MAD, 64 runs (164 atoms): 1,919 to 4,267 s each on 4 vCPUs (AMD EPYC, Intel Xeon).", "r²SCAN relaxation in VASP, 128 runs (164 atoms): 941 to 3,904 s each on 16 vCPUs (AMD EPYC, Intel Xeon).", "HSE06 single point in VASP, 4 runs (164 atoms): 1,253 to 2,311 s each on 16 vCPUs (AMD EPYC, Intel Xeon)."]}